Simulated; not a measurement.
{"formula": "SrRuRhGe2", "space_group": "I-4m2", "property": "plasma frequency and Fermi velocity", "method": {"name": "r²SCAN", "program": "The DFT code and BoltzTraP2 26.3.1", "known_error": "In our tests on 28 metals, its plasma frequencies missed the measured ones by 13% in the median and were mostly too high, most of all in the magnets Fe and FeSn, at 1.7 and 2.6 times the measured."}, "notes": ["BoltzTraP2 interpolated the bands from 187 irreducible k-points. The sums over the Fermi surface are at 300 K, without spin–orbit coupling. The plasma frequency is Drude's, unscreened. All electrons are taken to have one mean free path λ, which isn't calculated. Correlations that make electrons heavier are left out."], "values": {"plasma_frequency_eV": 3.72, "rms_fermi_velocity_1e5_m_per_s": 4.96, "resistivity_times_mean_free_path_1e-16_ohm_m2": 18.1, "lowest_plasma_frequency_eV": 3.19, "highest_plasma_frequency_eV": 4.6, "resistivity_times_mean_free_path_along_best_axis_1e-16_ohm_m2": 12.6, "resistivity_times_mean_free_path_along_worst_axis_1e-16_ohm_m2": 23.1}, "structure": {"cell": {"a": 4.256, "c": 10.57}, "sites": [["Sr", "2a", 0, 0, 0], ["Ru", "2c", 0, 0.5, 0.25], ["Rh", "2d", 0, 0.5, 0.75], ["Ge", "4e", 0, 0, 0.3621]], "relaxed_in": "r²SCAN", "starting_structure": "a calculated one from the Open Quantum Materials Database"}, "ground_state": {"method": "r²SCAN", "program": "dft", "energy_above_hull_meV_per_atom": 0, "magnetic_order": "none"}, "notes_on_the_results": {"notes": ["The plasma frequency is 3.19 eV in the ab plane and 4.60 along c, with a root mean square of 3.72. On their own k-mesh, these sums have 0.41 states per eV and atom at the Fermi level.", "The resistivity times λ is 23.1 × 10⁻¹⁶ Ω m² in the ab plane and 12.6 along c, with a harmonic mean of 18.1."]}, "run_times": {"this_property": ["r²SCAN single point with band energies, 3 runs (5 atoms, 512 k-points): from 13 s (bands at 89 k-points) to 36 s (bands at 320 k-points) on 4 vCPUs (AMD EPYC), summing to 71 s.", "BoltzTraP2, band interpolation and Boltzmann transport, 2 runs (5 atoms, 4 bands): 4 s (89 irreducible k-points) and 4 s (187 irreducible k-points) on 4 vCPUs (AMD EPYC).", "Together these used 5.3 vCPU-minutes."]}}